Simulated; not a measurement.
{"formula": "(C6H10O4N2)Cl2", "space_group": "P-1", "property": "spin–orbit splittings at the band edges", "method": {"name": "r²SCAN with spin–orbit coupling", "program": "dft", "known_error": "In our tests on 11 semiconductors with no atom heavier than tellurium, r²SCAN's split-off energies were typically 5% under the measured ones (in Carrier and Wei, arXiv:cond-mat/0403409), while its gaps are usually too narrow, and its spin splittings have had only one test against measurement (Sakano et al., arXiv:1205.3005)."}, "notes": ["The bands, and so the gap, were made self-consistent with spin–orbit coupling, with no atom moved.", "The crystal has an inversion, which with time reversal keeps every level twofold, so no band's spins are split.", "Coordinates of k are in the reciprocal axes of the conventional cell.", "The remaining notes are on the crystal's structure and ground state.", "In a crystal of molecules, the gap in r²SCAN+rVV10 was typically 35 to 45% narrower than by G₀W₀ in our tests."], "values": {"r²SCAN_gap_without_the_coupling_eV": 3.53, "r²SCAN_gap_with_the_coupling_eV": 3.53, "valence_top_at": "zone-boundary point k = (0.5, 0, 0)", "conduction_bottom_at": "zone-boundary point k = (−0.5, 0.5, 0.5)", "valence_spin_splitting_meV": 0, "valence_spin_splitting_coefficient_α_eV_Å": 0, "conduction_spin_splitting_meV": 0, "conduction_spin_splitting_coefficient_α_eV_Å": 0}, "structure": {"cell": {"a": 4.535, "b": 6.474, "c": 8.308, "alpha": 97.35, "beta": 105.01, "gamma": 103.97}, "sites": [["C", "2i", 0.0715, 0.1725, 0.1272], ["C", "2i", 0.1745, 0.8456, 0.0192], ["C", "2i", 0.2501, 0.0258, 0.1504], ["H", "2i", -0.0156, 0.4426, 0.2452], ["H", "2i", 0.1459, 0.3027, 0.3804], ["H", "2i", 0.3716, 0.4616, 0.2893], ["H", "2i", 0.4266, 0.0459, 0.6758], ["H", "2i", 0.5108, 0.7186, 0.1207], ["O", "2i", 0.3199, 0.6855, 0.0222], ["O", "2i", 0.4918, 0.077, 0.2977], ["N", "2i", 0.1465, 0.3539, 0.2669], ["Cl", "2i", 0.186, 0.2878, 0.6436]], "relaxed_in": "r²SCAN+rVV10", "starting_structure": "a measured one from the Crystallography Open Database"}, "ground_state": {"method": "r²SCAN+rVV10", "program": "dft", "energy_above_hull_meV_per_atom": 166, "magnetic_order": "none"}, "notes_on_the_results": {"notes": ["Without the coupling, neither edge is a threefold level that lies clear of the other bands, so no split-off energy is given.", "The remaining notes are on the crystal's structure and ground state.", "Its volume ends 5% smaller than in the measured structure from which it began. The calculation leaves out thermal and zero-point expansion."]}, "run_times": {"this_property": ["r²SCAN single point (24 atoms, 56 k-points): 11 s on 4 vCPUs (AMD EPYC).", "r²SCAN single point (24 atoms, 192 k-points): 9 s on 16 vCPUs (AMD EPYC).", "r²SCAN single point with band energies, 2 runs (24 atoms, 56 k-points): 8 s (bands at 55 k-points) and 9 s (bands at 152 k-points) on 16 vCPUs (AMD EPYC).", "r²SCAN+SOC single point with band energies (24 atoms, 56 k-points, with a search for the band edges over many further k-points): 12 s on 16 vCPUs (AMD EPYC).", "Together these used 11 vCPU-minutes."]}}